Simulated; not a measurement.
{"formula": "Cs3K2ScF9", "space_group": "P-3m1", "property": "magnetic ground state among collinear orders", "method": {"name": "r²SCAN", "program": "dft", "known_error": "On oxides and halides that come out as metals without a U in our tests, it told rightly whether a magnet has a net moment or is an antiferromagnet in 25 of 44, and gave moments to 32 of 38 that have no magnetic order. Its competing phases and elements may have used any of our builds. Put on one zero, their energies agreed within 0.13 meV per atom in nine of ten, but about one magnetic run in fifty ended in another state."}, "notes": ["The moments are spins alone, and a site's is that within a sphere whose radius is about 0.4 of its atom's shortest bond.", "A label such as F1 counts that element's sites, in the structure's order.", "r²SCAN can give a metal moments that are too large, or that the real one lacks, and can choose the wrong order."], "caution": "Some of these results are doubtful; see the notes after them.", "structure": {"cell": {"a": 6.527, "c": 8.407}, "sites": [["Cs", "1a", 0, 0, 0], ["Cs", "2d", "1/3", "2/3", 0.3283], ["K", "2d", "1/3", "2/3", 0.7974], ["Sc", "1b", 0, 0, 0.5], ["F", "3e", 0.5, 0, 0], ["F", "6i", 0.1457, 0.8543, 0.6384]], "relaxed_in": "r²SCAN", "starting_structure": "a calculated one from the Alexandria database"}, "values": {"magnetic_order": "ferromagnetic", "kind_of_order_is_decided_in_this_method": false, "net_moment_μB_per_formula_unit": 1.0, "magnetisation_T": 0.038, "site_moments_μB": {"F1": 0.33}, "spin_polarisation_at_fermi_level_percent": -100, "whole_band_gap_of_the_insulating_spin_eV": 7.67, "list_of_orders": [{"order": "parallel spins", "energy_meV_per_magnetic_atom": 0}, {"order": "spins opposed in none of the F1–F1 pairs at 3.26 Å, none at 5.65 Å and all at 8.41 Å", "energy_meV_per_magnetic_atom": 0.0}, {"order": "spins opposed in 1/3 of the F1–F1 pairs at 3.26 Å, 2/3 at 5.65 Å and none at 8.41 Å", "energy_meV_per_magnetic_atom": 12.0}, {"order": "spins opposed in 1/3 of the F1–F1 pairs at 3.26 Å, 2/3 at 5.65 Å and all at 8.41 Å", "energy_meV_per_magnetic_atom": 12.0}]}, "ground_state": {"method": "r²SCAN", "program": "dft", "energy_above_hull_meV_per_atom": 61}, "notes_on_the_results": {"notes": ["By their coarse meshes of k-points, the list's energies can be several meV off.", "The polarisation is averaged over about 0.1 eV, and is negative since it favours the minority spin.", "The magnetic order is undecided, since the lowest states are too close to rank with confidence. One of them has opposed spins and no net moment, and the values are for another.", "This is the lowest state found from seven collinear starts. The list's distances and energies, per magnetic atom, are from rougher runs with fewer k-points, on the structure relaxed from parallel spins. With the full k-points, and relaxed only where that promised a gain, the best other state lies within 0.1 meV per magnetic atom of it. The list leaves out further states, from +21 up. The atoms that count as magnetic here are 1/3 of the F.", "The ground state's Fermi level lies less than 0.1 eV below a gap of about 7.4 eV, with 1 hole between them for every 15 atoms. It is a half-metal, with its gap in the majority spin. The crystal's carriers and moments are those of holes in its anions' p bands. A functional without exact exchange spreads such holes too far, and so can a hybrid on the same symmetric structure. A real crystal would probably trap them, on single anions or in bonds between two, and not be a magnetic metal."]}}